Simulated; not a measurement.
{"formula": "Ce2Ta2O7Cl2", "space_group": "C2/m", "property": "band gap", "method": {"name": "HSE06, without phonons or spin–orbit coupling", "program": "dft", "known_error": "We have no test on such magnets, and in our tests on 44 magnetic insulators of 3d metals HSE06 missed the measured gap by 0.7 eV on average."}, "notes": ["Whether the gap is direct is judged in the zone of the magnetic cell, which is twice as large as the crystal's primitive cell and folds its bands.", "Spin–orbit coupling, which is left out, splits a partly filled f shell, and may change this gap markedly.", "The remaining notes are on the crystal's structure and ground state.", "r²SCAN+U can choose the wrong magnetic order, or give one to a crystal that really has none."], "caution": "The crystal's structure or ground state is in some doubt; see the notes after the results.", "structure": {"cell": {"a": 15.508, "b": 3.947, "c": 6.921, "beta": 113.51}, "sites": [["Ce", "4i", 0.3085, 0, 0.3375], ["Ta", "4i", 0.034, 0, 0.2975], ["O", "2a", 0, 0, 0], ["O", "4i", 0.0798, 0, 0.6513], ["O", "4i", 0.1733, 0, 0.4286], ["O", "4i", 0.4561, 0, 0.6678], ["Cl", "4i", 0.3224, 0, 0.933]], "relaxed_in": "r²SCAN+U (U = 1 eV on Ce)", "starting_structure": "a calculated one, made by putting other elements into a structure from the Materials Project or the Crystallography Open Database and relaxing it with the learned potential PET-OMat"}, "values": {"band_gap_eV": 2.56, "gap_type": "direct", "least_direct_gap_eV": 2.56, "band_gap_with_spin_orbit_eV": null, "sizes_of_the_largest_moments_within_atomic_spheres_μB": {"Ce": 0.95}}, "ground_state": {"method": "r²SCAN+U", "program": "dft", "energy_above_hull_meV_per_atom": 0, "band_gap_eV": 1.15, "band_gap_with_spin_orbit_eV": 1.07, "magnetic_order": "antiferromagnetic", "kind_of_order_is_decided_in_this_method": false}, "notes_on_the_results": {"notes": ["HSE06 with spin–orbit coupling isn't set up here for magnets. The change that the coupling makes in r²SCAN+U would leave a gap of 2.48 eV, but what it does to this partly filled shell there needn't hold in HSE06.", "The remaining notes are on the crystal's structure and ground state.", "The magnetic order is undecided, since the lowest states are too close to rank with confidence."]}, "run_times": {"this_property": ["HSE06 single point with band energies, with its SCF unconverged, 2 runs (26 atoms, 3×3×3 k-mesh, bands at 7 k-points, spin-polarised): 3.6 to 5.8 min each on 16 vCPUs.", "PBEsol+U single point, 2 runs (26 atoms, 8 k-points, spin-polarised): 51 s to 5.2 min each on 4 vCPUs (Intel Xeon).", "PBEsol+U search for the lowest filling of the orbitals (26 atoms, 8 k-points, spin-polarised, light settings): 1.9 min on 4 vCPUs (Intel Xeon).", "HSE06 single point with band energies (26 atoms, 3×3×3 k-mesh, bands at 7 k-points, spin-polarised): 25 min on 16 vCPUs (Intel Xeon).", "Together these used 9.8 vCPU-hours."]}}